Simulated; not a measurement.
{"formula": "YRhSb2", "space_group": "P4/nmm", "property": "orbital make-up of the electronic states", "method": {"name": "r²SCAN, with Löwdin's projections of the states", "program": "our DFT code", "known_error": "In our tests on 61 crystals, our DFT code and VASP agreed within 0.05 eV on a centre and 1 point on a share nine times in ten, but another choice of orbitals often changes a share by 10 to 60% of itself, and typically moves a centre by 0.1 eV, or by 0.3 for an early metal's d and 0.7 for a metal's p."}, "notes": ["Our DFT code projects the states on free atoms' orbitals, made orthogonal by Löwdin's method, and our own script averages over energy, so counts and shares are approximate.", "A shell's centre is the mean energy of the middle 80% of its filled states, over all its element's atoms, and its marks are the means around their 10% and 90% points. Its count includes its share of the bonds, so a formally empty shell has one too.", "Energies are from the Fermi level, and states are counted down to −12 eV, or −17 for Y 4d, Sb 5s and Sb 5p. A shell may have gaps between its marks, so its centre is a mean and needn't be a level. Weight in a distant band can pull a mark far out, and the centre too.", "Densities of states are of both spins, and are converged to about 5%, except beside narrow peaks and in dips. Those at the Fermi level are averaged over about 0.1 eV, so beside a steep edge they take in its tail.", "The rest of the states lies in shells that aren't named, such as most elements' outer s, or in no orbital, as between the atoms. Most metals' empty p shells aren't projected on, so their neighbours' counts and shares take in part of that weight.", "The d shell of Y is wide enough to take in part of the neighbours' states, so its weight in the filled states and at the Fermi level can be too high.", "These states are calculated without spin–orbit coupling, which would split Sb 5p.", "The remaining notes are on the crystal's structure and ground state.", "The magnetic orders were compared without spin–orbit coupling, which is strong on Rh, and can change which is lowest."], "caution": "The crystal's structure or ground state is in some doubt; see the notes after the results.", "structure": {"origin_choice": 2, "cell": {"a": 4.372, "c": 9.634}, "sites": [["Y", "2c", 0.25, 0.25, 0.2482], ["Rh", "2a", 0.75, 0.25, 0], ["Sb", "2b", 0.75, 0.25, 0.5], ["Sb", "2c", 0.25, 0.25, 0.8466]], "relaxed_in": "r²SCAN", "starting_structure": "a calculated one from the Alexandria database"}, "values": {"filled_shells": {"Y 4d": {"electrons_per_atom": 2.2, "centre_eV": -2.91, "lower_mark_eV": null, "upper_mark_eV": -0.5}, "Rh 4d": {"electrons_per_atom": 8.5, "centre_eV": -2.92, "lower_mark_eV": -4.9, "upper_mark_eV": -1.2}, "Sb 5s": {"electrons_per_atom": 1.6, "centre_eV": -9.87, "lower_mark_eV": -11.4, "upper_mark_eV": -4.8}, "Sb 5p": {"electrons_per_atom": 3.4, "centre_eV": -3.53, "lower_mark_eV": -6.1, "upper_mark_eV": -1.1}}, "states_at_the_fermi_level_per_eV_per_atom": 0.54, "mean_states_per_eV_per_atom_in_ranges_from_the_fermi_level": {"−1.5 to 0 eV": 0.45, "−0.3 to 0 eV": 0.45, "0 to 0.3 eV": 0.68, "0 to 1.5 eV": 0.46}, "shares_at_the_fermi_level_percent": {"Rh 4d": 37, "Sb 5p": 31, "Y 4d": 24, "Sb 5s": 3, "the rest": 5}, "states_at_the_fermi_level_per_eV_per_atom_of_its_element": {"Y 4d": 0.52, "Rh 4d": 0.79, "Sb 5s": 0.035, "Sb 5p": 0.33}}, "ground_state": {"method": "r²SCAN", "program": "our DFT code", "energy_above_hull_meV_per_atom": 100, "magnetic_order": "ferromagnetic", "kind_of_order_is_decided_in_this_method": false}, "notes_on_the_results": {"notes": ["Part of Y 4d lies far down, among the s bands, which pull its lower mark down to −8.4 eV, so that isn't given as a value.", "Within 1.5 eV of the Fermi level the density of states, per eV and atom and averaged over about 0.1 eV, is highest (0.80) at +0.35 eV. It stays above half of that from −0.28 to +0.78 eV. Within 1.5 eV of the Fermi level it is lowest (0.19) at +1.40 eV.", "The remaining notes are on the crystal's structure and ground state.", "The magnetic order is undecided, since the lowest states are too close to rank with confidence. DFT often gives a metal weak moments that the real one lacks, so this one's may not be real."]}, "run_times": {"this_property": ["Our DFT code, r²SCAN single point with density of states (8 atoms, 256 k-points, 1,575-point k-mesh for the density of states, spin-polarised): 30 s on 16 vCPUs (AMD EPYC)."]}}